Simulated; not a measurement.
{"formula": "V3SeI7", "space_group": "P1", "property": "band gap", "method": {"name": "HSE06, without phonons or spin–orbit coupling", "program": "dft", "known_error": "In our tests on 44 magnetic insulators of 3d metals, HSE06 missed the measured gap, mostly an edge of absorption, by 0.7 eV on average, and was usually too wide."}, "notes": ["The least direct gap is taken within one spin.", "Spin–orbit coupling, which is left out, may narrow this gap.", "In our tests on 207 iodides, it took 0.2 eV off the gap in the median, and up to 0.5.", "HSE06 can hold up moments and open a false gap in a compound that is really a metal, as many with one d electron or a mixed valence are.", "HSE06 with spin–orbit coupling isn't set up here for magnets.", "Coordinates of k are in the reciprocal axes of the conventional cell.", "The remaining notes are on the crystal's structure and ground state.", "r²SCAN+U+rVV10 can choose the wrong magnetic order, or give one to a crystal that really has none.", "With a U, an order of the d orbitals can distort a crystal far more than it really does."], "caution": "The crystal's structure or ground state is in some doubt; see the notes after the results.", "values": {"band_gap_eV": 1.35, "gap_type": "indirect", "valence_top_at": "Γ", "conduction_bottom_at": "zone-boundary point k = (0.5, 0, 0)", "least_direct_gap_eV": 1.45, "least_direct_gap_at": "Γ", "band_gap_with_spin_orbit_eV": null, "sizes_of_the_largest_moments_within_atomic_spheres_μB": {"V": 1.96}}, "structure": {"cell": {"a": 6.594, "b": 7.835, "c": 7.887, "alpha": 60.44, "beta": 89.31, "gamma": 89.41}, "sites": [["V", "1a", 0, 0, 0], ["V", "1a", 0.0056, 0.4836, 0.5144], ["V", "1a", 0.0139, 0.4768, 0.9932], ["Se", "1a", 0.2062, 0.3265, 0.8336], ["I", "1a", 0.2371, 0.8218, 0.3329], ["I", "1a", 0.2397, 0.8216, 0.8426], ["I", "1a", 0.2432, 0.3218, 0.3387], ["I", "1a", 0.7523, 0.1589, 0.1676], ["I", "1a", 0.7555, 0.6511, 0.6709], ["I", "1a", 0.7572, 0.1573, 0.6762], ["I", "1a", 0.76, 0.6537, 0.1702]], "relaxed_in": "r²SCAN+U+rVV10 (U = 1 eV on V)", "starting_structure": "a calculated one, made by putting other elements into a structure from the Materials Project or the Crystallography Open Database and relaxing it with the learned potential PET-OMat"}, "ground_state": {"method": "r²SCAN+U+rVV10", "program": "dft", "energy_above_hull_meV_per_atom": 56, "band_gap_eV": 0.57, "band_gap_with_spin_orbit_eV": 0.32, "magnetic_order": "ferromagnetic", "kind_of_order_is_decided_in_this_method": false}, "notes_on_the_results": {"notes": ["Both edges belong to the majority spin.", "The remaining notes are on the crystal's structure and ground state.", "The crystal's relaxation began in space group P3m1 with 11 atoms in the primitive cell, and didn't keep that symmetry.", "Relaxing the crystal in its magnetic order failed or led to another order, so its structure is not its own minimum."]}, "run_times": {"this_property": ["HSE06 single point with band energies (11 atoms, 24 k-points, bands at 11 k-points, spin-polarised): 3.6 min on 16 vCPUs (Intel Xeon)."]}}